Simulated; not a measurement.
{"formula": "Ca3Ga2N4", "space_group": "C2/c", "property": "point defect", "of": {"defect": "Li on Ca's site", "site": ["Ca", "4e", 0, 0.1016, 0.25]}, "method": {"name": "DD-RSH-CAM supercell at one k-point, with the atoms held where r²SCAN left them after a search in PBEsol, and corrected for its size", "program": "VASP 6.6.1, with our DFT code for the band gap and the permittivities, and pydefect 0.10.1 for the correction", "known_error": "Four deep acceptors' levels were 0.4 to 1.2 eV deeper than measured."}, "notes": ["Charges from +1 to −1 were calculated, in a supercell of 72 atoms whose images lie 10.0 Å apart. There, at one mean-value k-point, away from Γ, VASP relaxed nine defect structures with PBEsol, and then, with r²SCAN, the best at each charge that the defect held. A relaxation stops, often at its first step in the second functional, once it is predicted to gain under 4 meV more in the first or 8 meV in the second, and that gain is counted. One that runs out of steps may have up to 50 meV left. The size correction (after Kumagai and Oba) uses a static permittivity of 16 to 23 by axis. Of two sites it is on the one that is lowest at a charge of −1, by 0.46 eV in PBEsol. Its other charges were started only there, and on another site its levels may differ.", "This Li has no valence electron left to give once the defect's charge is −1, so at +1 the further holes are on the host's atoms, some of which may have formed a new bond. Only the nearest neighbours are listed, so longer bonds may be left out.", "The remaining notes are on the crystal's structure and ground state.", "The gap in r²SCAN is typically 20 to 30% too narrow, by our tests."], "caution": "Some of these results are doubtful; see the notes after them.", "values": {"host_band_gap_eV": 3.54, "stable_charges": [1, -1], "further_charges_may_be_stable": true, "transition_levels": [{"charges": "+1/-1", "above_valence_band_eV": 0.22, "below_conduction_band_eV": 3.32}]}, "structure": {"cell": {"a": 10.628, "b": 8.321, "c": 5.553, "beta": 91.19}, "sites": [["Ca", "4e", 0, 0.1016, 0.25], ["Ca", "8f", 0.1163, 0.3647, 0.5449], ["Ga", "8f", 0.203, 0.1192, 0.9054], ["N", "8f", 0.1178, 0.325, 0.0185], ["N", "8f", 0.158, 0.0812, 0.568]], "relaxed_in": "r²SCAN", "starting_structure": "a measured one from the Crystallography Open Database"}, "ground_state": {"method": "r²SCAN", "program": "our DFT code", "energy_above_hull_meV_per_atom": 0, "magnetic_order": "none"}, "notes_on_the_results": {"notes": ["VASP then ran DD-RSH-CAM on three of the defect's structures and on the perfect cell, with the atoms held. Those are the states that were stable in r²SCAN or might become so, and the hybrid hasn't tested any other charge. The valence-band top is the perfect cell's highest level, moved by r²SCAN's step from its k-point to the true top, and the gap of 3.5 eV is DD-RSH-CAM's by our DFT code. DD-RSH-CAM's share of exact exchange falls from 100% at short range to 18% at long range, which is the inverse of the crystal's electronic permittivity, and is half way between at 0.3 Å.", "As the Fermi level rises through the gap, the defect's charge goes from +1 to −1. (+1/−1) lies 0.22 eV above the valence-band top and 3.32 eV below the conduction-band bottom. It takes more than one electron at once (negative U), and there the charge 0 lies 0.19 eV higher by a hydrogen-like estimate.", "Counting from the valence-band top, the study from r²SCAN's energies, in HSE06's gap of 3.2 eV, has (0/−1) shallow, about 0.026 eV from the valence-band top by a hydrogen-like model.", "At a charge of −1, it has 4 N at 2.23 to 2.41 Å and 4 Ga at 2.68 to 2.86 Å, where Ca had 6 N at 2.42 to 2.60 Å and 2 Ga at 2.92 Å (of which 2 N are now 3.01 Å away), and lies 0.5 Å off the site. At a charge of +1, it has 5 N at 2.01 to 2.77 Å and 2 Ga at 2.68 to 3.11 Å, where Ca had 6 N at 2.42 to 2.60 Å and 2 Ga at 2.92 Å (of which 1 N is now 3.19 Å away), and lies 0.5 Å off the site, and one N atom has moved 1.0 Å towards the defect's site.", "In DD-RSH-CAM some of the charge is in a band at a charge of 0, so that state is left out.", "These further numbers aren't settled. A state at a charge of 0 isn't counted, since some of the charge is in a band. If it is counted, then by DD-RSH-CAM's own states, at +1, 0 and −1, (+1/0) lies 0.12 eV above the valence-band top, and (0/−1) lies 0.32 eV above the valence-band top. The energy of so spread a hole depends on the cell. At its one k-point, the perfect crystal's highest filled level lies 0.16 eV below the valence-band top, and the hole gains up to 0.32 eV by exchange with itself.", "A charge of 0 came out stable in r²SCAN, and here its energy is only an estimate, so the level that skips it may be false."]}, "run_times": {"this_property": ["Our DFT code, r²SCAN DFPT permittivity and Born charges with their ground state (18 atoms, 72 k-points, further k-points of its own for the field's response): 46 s on 16 vCPUs (AMD EPYC).", "Our DFT code, RPA@r²SCAN dielectric matrix at one q-point with its ground state (18 atoms, 2 k-points, 1,024 empty bands, 150 eV screening cutoff): 24 s on 16 vCPUs (AMD EPYC).", "Our DFT code, DD-RSH-CAM single point (18 atoms, 36 k-points): 80 s on 16 vCPUs (AMD EPYC).", "Our DFT code, r²SCAN single point (18 atoms, 36 k-points): 9 s on 4 vCPUs (AMD EPYC).", "Our DFT code, HSE06 single point (18 atoms, 36 k-points): 60 s on 16 vCPUs (AMD EPYC).", "Our DFT code, r²SCAN single point with band energies (18 atoms, 90 k-points, bands at 4 k-points): 18 s on 4 vCPUs (AMD EPYC).", "Our DFT code, r²SCAN DFPT Γ-point phonons, permittivity and Born charges with their ground state (18 atoms, 72 k-points, further k-points of its own for the field's response): 47 s on 16 vCPUs (AMD EPYC).", "pydefect, finite-size charge corrections, 13 runs: 2 to 4 s each on 4 vCPUs, summing to 33 s.", "Its runs, timed or not, include those on the perfect crystal, and the semilocal search for the defect's structures."]}}